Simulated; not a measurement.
{"formula": "VTe", "space_group": "P4/nmm", "property": "a calculation that gave no result", "of": {"calculation": "the electrons' response", "settings": {"functional": "hse06"}}, "method": {"name": "the electrons' response in HSE06, for the crystal as relaxed in r²SCAN+rVV10", "program": "dft"}, "notes": ["The remaining notes are on the crystal's structure and ground state.", "r²SCAN+rVV10 can choose the wrong magnetic order, or give one to a crystal that really has none."], "caution": "The crystal's structure or ground state is in some doubt; see the notes after the results.", "structure": {"origin_choice": 2, "cell": {"a": 3.893, "c": 6.714}, "sites": [["V", "2a", 0.75, 0.25, 0], ["Te", "2c", 0.25, 0.25, 0.2773]], "relaxed_in": "r²SCAN+rVV10", "starting_structure": "a calculated one from the Alexandria database"}, "ground_state": {"method": "r²SCAN+rVV10", "program": "dft", "energy_above_hull_meV_per_atom": 307, "magnetic_order": "antiferromagnetic"}, "notes_on_the_results": {"notes": ["The electrons, or their response, did not reach self-consistency.", "The remaining notes are on the crystal's structure and ground state.", "The crystal's relaxation began in space group Pmmn with 4 atoms in the primitive cell, and ended within 0.03 Å of the higher symmetry of space group P4/nmm.", "The crystal lies 307 meV per atom above another structure of this formula, in space group P6_3/mmc.", "In its magnetic order, a distortion strains the crystal by up to 0.7%, which is averaged out in the structure that is given.", "Calculated moments can open a gap as narrow as this crystal's in one that is really a metal, as r²SCAN's do in TaSe₂, though a real gap may also be wider."]}, "run_times": {"this_calculation": ["HSE06 single point (8 atoms, 36 k-points, spin-polarised): 28 s on 16 vCPUs (AMD EPYC).", "HSE06 DFPT permittivity and Born charges with their ground state, stopped by an error, 2 runs (8 atoms, 36 k-points, spin-polarised): 5.5 to 16 min each on 32 vCPUs (AMD EPYC).", "Together these used 11 vCPU-hours."]}}